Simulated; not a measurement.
{"formula": "ScPd3Pt", "space_group": "C2/m", "property": "Bader charges", "method": {"name": "r²SCAN, with Bader's analysis of the density", "program": "our DFT code", "known_error": "In our tests on over 100 crystals, our DFT code's and VASP's mean charges of an element differed by 0.01 e in the median, and by about 0.3 e at most, in perchlorates, where our DFT code's match a calculation with all the electrons."}, "notes": ["Sites are numbered by element in the order of the structure's list, and are given only where an element's atoms differ by 0.05 e or more.", "A Bader charge is not an oxidation state: in a salt it's usually smaller, and in an alloy it also counts how the atoms share the space.", "Our own script averages the atoms' charges, and gives any maximum of the density on a bond between two like atoms of a non-metal or metalloid to those atoms.", "Electrons between the atoms, as in an electride, count as an atom's unless the density has a maximum there.", "The values leave out spin–orbit coupling."], "structure": {"cell": {"a": 14.488, "b": 3.964, "c": 5.612, "beta": 101.58}, "sites": [["Sc", "4i", 0.1121, 0, 0.056], ["Pd", "4i", 0.1, 0, 0.5503], ["Pd", "4i", 0.3018, 0, 0.6513], ["Pd", "4i", 0.4991, 0, 0.7495], ["Pt", "4i", 0.3044, 0, 0.157]], "relaxed_in": "r²SCAN", "starting_structure": "a calculated one from the Alexandria database"}, "values": {"mean_charges_e": {"Sc": 1.65, "Pd": -0.33, "Pt": -0.67}, "charges_of_unlike_sites_e": {"Pd1": -0.23, "Pd2": -0.23, "Pd3": -0.52}, "mean_basin_volumes_Å3": {"Sc": 9.8, "Pd": 16.8, "Pt": 18.7}}, "ground_state": {"method": "r²SCAN", "program": "our DFT code", "energy_above_hull_meV_per_atom": 95, "magnetic_order": "none"}, "run_times": {"this_property": ["Our DFT code, r²SCAN single point with Bader charges (10 atoms, 588 k-points): 19 s on 16 vCPUs (Intel Xeon)."]}}